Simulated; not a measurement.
{"formula": "LiLa2FeO6", "space_group": "R-3", "property": "phonon spectrum", "method": {"name": "harmonic phonons by finite displacements in r²SCAN+U", "program": "The DFT code for the forces and phonopy 4.13 for the interpolation, with our own scripts for the force constants and sums", "known_error": "In our tests of r²SCAN on magnetic insulators, mostly with a U, the highest optical frequency at Γ, without any longitudinal shift, was typically 1% from the measured one and at worst 35% (17 crystals), and the entropy, which lacks the spins' part, up to 22% too low (4)."}, "notes": ["The force constants are from frozen waves at 8 distinct wavevectors, on a superlattice that is at least 10 Å across.", "Its magnetic state has less symmetry than its space group, as has any distortion that comes with it, which can split modes, and where it makes two kinds of one named point, the softer is listed.", "The LO–TO splitting is from Born charges and ε∞ found by perturbation theory with PBEsol+U, on the crystal as relaxed in PBEsol+U, with a U of 3.5 eV on Fe, so the longitudinal modes and the highest frequency are less sure than the rest.", "The sums over the modes are given whether or not the crystal survives to each temperature, and leave out anharmonicity, thermal expansion and the spins' part.", "An instability between the calculated wavevectors could be missed, as could a weak one to a uniform strain.", "The Debye temperature is that of a Debye spectrum with the same mean frequency, and can lie far from the usual one, which rests on the sound waves.", "The dispersion's lines are in the reciprocal axes of the conventional cell, and run from Γ up to the wave that doubles the primitive cell. A point with * is interpolated, which is least sure for the lowest branches, and can make a real mode imaginary. At ζ = 0 the longitudinal modes have their shift for that direction. The moments make some equivalent directions unlike. Each line is only one of those, and its indices don't say which.", "Wavevectors q are in the reciprocal axes of the conventional cell.", "The remaining notes are on the crystal's structure and ground state.", "In our tests on oxides, the gap in r²SCAN with a U missed measured ones by 0.5 eV on average, and was about as often too wide as too narrow.", "r²SCAN+U can choose the wrong magnetic order, or give one to a crystal that really has none."], "values": {"has_imaginary_modes": false, "highest_frequency_cm-1": 688, "optical_frequencies_at_gamma_cm-1": [61, 62, 127, 139, 153, 153, 168, 168, 213, 268, 269, 345, 379, 379, 390, 413, 421, 430, 431, 444, 445, 493, 494, 583, 601, 601, 676], "frequencies_at_zone_boundary_cm-1": {"q = (0, 1/2, 1)": [57, 76, 92, 116, 122, 123, 177, 190, 192, 212, 240, 276, 286, 316, 333, 375, 381, 384, 389, 407, 432, 446, 479, 488, 511, 582, 588, 594, 619, 652], "q = (1/2, 0, 1/2)": [78, 88, 99, 111, 113, 115, 149, 153, 171, 176, 245, 252, 259, 317, 345, 385, 394, 397, 412, 412, 426, 428, 497, 516, 526, 536, 539, 550, 666, 688], "q = (0, 0, 3/2)": [99, 99, 108, 111, 111, 141, 181, 181, 183, 183, 240, 244, 321, 321, 326, 390, 390, 395, 425, 425, 428, 429, 466, 493, 534, 534, 540, 541, 660, 687]}, "dispersion_cm-1": {"(ζ, 0, 0)": {"ζ = 0": [0, 0, 0, 61, 62, 127, 139, 153, 153, 168, 213, 227, 269, 275, 345, 379, 390, 413, 414, 421, 431, 444, 445, 493, 494, 503, 583, 601, 672, 676], "ζ = 3/4*": [79, 88, 101, 107, 128, 134, 166, 174, 182, 190, 226, 250, 290, 318, 335, 384, 390, 396, 410, 423, 428, 429, 478, 492, 511, 534, 545, 599, 654, 673], "ζ = 3/2": [57, 76, 92, 116, 122, 123, 177, 190, 192, 212, 240, 276, 286, 316, 333, 375, 381, 384, 389, 407, 432, 446, 479, 488, 511, 582, 588, 594, 619, 652]}, "(ζ, ζ, 0)": {"ζ = 0": [0, 0, 0, 61, 62, 127, 139, 153, 153, 168, 213, 227, 269, 275, 345, 379, 390, 413, 414, 421, 431, 444, 445, 493, 494, 503, 583, 601, 672, 676], "ζ = 1/3*": [67, 88, 91, 108, 118, 134, 167, 174, 182, 213, 225, 262, 279, 312, 336, 384, 393, 396, 397, 414, 425, 437, 488, 498, 515, 539, 558, 600, 655, 659], "ζ = 1/2": [57, 76, 92, 116, 122, 123, 177, 190, 192, 212, 240, 276, 286, 316, 333, 375, 381, 384, 389, 407, 432, 446, 479, 488, 511, 582, 588, 594, 619, 652]}, "(0, 0, ζ)": {"ζ = 0": [0, 0, 0, 61, 62, 127, 153, 153, 168, 168, 213, 223, 268, 269, 353, 379, 379, 413, 420, 430, 431, 444, 445, 465, 493, 494, 601, 601, 661, 676], "ζ = 3/4*": [65, 65, 109, 110, 110, 118, 154, 154, 179, 179, 223, 227, 294, 294, 340, 385, 385, 404, 422, 422, 440, 441, 446, 478, 506, 507, 580, 581, 658, 684], "ζ = 3/2": [99, 99, 108, 111, 111, 141, 181, 181, 183, 183, 240, 244, 321, 321, 326, 390, 390, 395, 425, 425, 428, 429, 466, 493, 534, 534, 540, 541, 660, 687]}}, "density_of_states": {"bin_width_cm-1": 40, "percent_of_modes": [0, 5, 10, 8, 9, 4, 5, 5, 3, 10, 12, 3, 9, 4, 5, 1, 5, 1]}, "mean_frequency_cm-1": 335, "mean_frequency_by_element_cm-1": {"Li": 396, "La": 123, "Fe": 354, "O": 393}, "debye_temperature_of_the_mean_frequency_K": 643, "widest_gap_cm-1": 22, "branch_groups": [{"branches": 15, "range_cm-1": [0, 353], "kinetic_energy_percent": {"O": 50, "La": 39}}, {"branches": 15, "range_cm-1": [375, 688], "kinetic_energy_percent": {"O": 70, "Li": 19, "Fe": 10}}], "zero_point_energy_meV_per_atom": 62.4, "vibrational_free_energy_meV_per_atom": {"50 K": 62, "100 K": 60, "200 K": 50, "298 K": 33, "600 K": -58, "1000 K": -234}, "vibrational_entropy_J_per_K_mol_atoms": {"50 K": 1.5, "100 K": 5.4, "200 K": 13.6, "298 K": 20.7, "600 K": 35.9, "1000 K": 48.1}, "isochoric_heat_capacity_J_per_K_mol_atoms": {"50 K": 3.4, "100 K": 8.2, "200 K": 15.7, "298 K": 19.6, "600 K": 23.3, "1000 K": 24.3}, "isochoric_specific_heat_at_298_K_J_per_g_K": 0.448, "mean_on_site_force_constant_N_per_m": {"Li": 65, "La": 161, "Fe": 506, "O": 171}, "rms_displacement_along_one_axis_at_298_K_Å": {"Li": 0.102, "La": 0.077, "Fe": 0.059, "O": 0.094}, "rms_displacement_along_one_axis_at_0_K_Å": {"Li": 0.08, "La": 0.034, "Fe": 0.034, "O": 0.06}, "rms_displacement_by_axis_at_298_K_Å": {"Li": {"c": 0.099, "perpendicular to c": 0.103}, "La": {"c": 0.074, "perpendicular to c": 0.078}, "Fe": {"c": 0.057, "perpendicular to c": 0.059}, "O": {"c": 0.098, "perpendicular to c": 0.092}}}, "structure": {"cell": {"a": 5.459, "c": 13.111}, "sites": [["Li", "3a", 0, 0, 0], ["La", "6c", 0, 0, 0.2497], ["Fe", "3b", 0, 0, 0.5], ["O", "18f", 0.0176, 0.4599, 0.2472]], "relaxed_in": "r²SCAN+U (U = 2.5 eV on Fe)", "starting_structure": "a calculated one from the Materials Project"}, "ground_state": {"method": "r²SCAN+U", "program": "dft", "energy_above_hull_meV_per_atom": 0, "magnetic_order": "antiferromagnetic"}, "notes_on_the_results": {"notes": ["The optical frequencies at Γ are without the shift of the longitudinal modes, which takes none above the highest.", "The zone's boundary is listed only where a wave doubles the cell. The softest mode there has 69% of its kinetic energy on La and 31% on O. O moves furthest.", "The forces are those of its calculated antiferromagnetic order at 0 K."]}, "run_times": {"this_property": ["r²SCAN+U single point, 151 runs (spin-polarised): from 21 s (20 atoms, 108 k-points) to 99 s (40 atoms, 54 k-points) on 16 vCPUs, summing to 1.9 h.", "PBEsol+U single point (20 atoms, 36 k-points, spin-polarised): 18 s on 4 vCPUs (AMD EPYC).", "PBEsol+U single point (20 atoms, 192 k-points, spin-polarised): 17 s on 16 vCPUs (AMD EPYC).", "PBEsol+U relaxation (20 atoms, 36 k-points, spin-polarised, 11 steps): 18 s on 16 vCPUs (AMD EPYC).", "PBEsol+U single point with band energies, 2 runs (20 atoms, 192 k-points, spin-polarised): 18 s (bands at 30 k-points) and 40 s (bands at 155 k-points) on 16 vCPUs (AMD EPYC).", "PBEsol+U DFPT permittivity and Born charges with their ground state (20 atoms, 96 k-points, further k-points of its own for the field's response, spin-polarised): 57 s on 16 vCPUs (AMD EPYC).", "phonopy, phonon spectrum and thermal properties from given force constants (10 atoms): 6 s on 4 vCPUs (AMD EPYC).", "phonopy, phonon density of states from given force constants (10 atoms): 4 s on 4 vCPUs (AMD EPYC).", "phonopy, phonon dispersion from given force constants (10 atoms): 1 s on 4 vCPUs (Intel Xeon).", "Together these used 31 vCPU-hours."]}}